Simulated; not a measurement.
{"formula": "CeCdPa2O8", "space_group": "I-4m2", "property": "orbital make-up of the electronic states", "method": {"name": "r²SCAN, with Löwdin's projections of the states", "program": "our DFT code", "known_error": "In our tests on 61 crystals, our DFT code and VASP agreed within 0.05 eV on a centre and 1 point on a share nine times in ten, but another choice of orbitals often changes a share by 10 to 60% of itself, and typically moves a centre by 0.1 eV, or by 0.3 for an early metal's d and 0.7 for a metal's p."}, "notes": ["Our DFT code projects the states on free atoms' orbitals, made orthogonal by Löwdin's method, and our own script averages over energy, so counts and shares are approximate.", "A shell's centre is the mean energy of the middle 80% of its filled states, over all its element's atoms, and its marks are the means around their 10% and 90% points. Its count includes its share of the bonds, so a formally empty shell has one too.", "What a shell has below the lowest energy that is counted, as in the 2s bands of N, O and F, is left out, so its count can be short.", "In our tests against measurement (in arXiv:1505.05245 and arXiv:2007.11150), r²SCAN put the d states of Zn and Cd 1.6 to 3.2 eV too high.", "Energies are from the valence-band top, and states are counted down to −12 eV, or −17 for Cd 4d. A shell may have gaps between its marks, so its centre is a mean and needn't be a level. Weight in a distant band can pull a mark far out, and the centre too.", "In reality the 5f states of Pa are much changed by spin–orbit coupling and by correlation, which are left out, so their figures are only a rough guide.", "The shares of the highest filled and the lowest empty state are means over any states that are degenerate with them. Those within 0.3 eV can differ, since a flatter band nearby can outweigh that state.", "The rest of the states lies in shells that aren't named, such as most elements' outer s, or in no orbital, as between the atoms. Most metals' empty p shells aren't projected on, so their neighbours' counts and shares take in part of that weight.", "The d shells of Ce and Pa are wide enough to take in part of the neighbours' states, so their weight in the filled states can be too high.", "These states are calculated without spin–orbit coupling, which would split Ce 4f.", "The remaining notes are on the crystal's structure and ground state.", "Few compounds of Pa have been made, so a missing competing phase is likelier than usual.", "Where empty 5f levels set the gap, that in r²SCAN can be far narrower than a hybrid functional's, and we haven't tested it against measurement."], "values": {"filled_shells": {"Ce 5d": {"electrons_per_atom": 1.3, "centre_eV": -2.98, "lower_mark_eV": -4.3, "upper_mark_eV": -1.3}, "Ce 4f": {"electrons_per_atom": 0.9, "centre_eV": -1.34, "lower_mark_eV": -3.0, "upper_mark_eV": -0.5}, "Cd 4d": {"electrons_per_atom": 10.0, "centre_eV": -6.27, "lower_mark_eV": -6.4, "upper_mark_eV": -4.7}, "Pa 6d": {"electrons_per_atom": 1.5, "centre_eV": -3.32, "lower_mark_eV": -4.6, "upper_mark_eV": -1.7}, "Pa 5f": {"electrons_per_atom": 1.4, "centre_eV": -1.75, "lower_mark_eV": -3.4, "upper_mark_eV": -0.7}, "O 2p": {"electrons_per_atom": 4.7, "centre_eV": -2.08, "lower_mark_eV": -4.0, "upper_mark_eV": -0.6}}, "shares_within_0.3_eV_of_the_valence_band_top_percent": {"O 2p": 88, "Pa 5f": 4, "Cd 4d": 3, "Ce 4f": 2, "the rest": 2}, "shares_within_0.3_eV_of_the_conduction_band_bottom_percent": {"Ce 4f": 93, "O 2p": 3, "Pa 5f": 3, "the rest": 1}, "shares_of_the_highest_filled_state_percent": {"O 2p": 92, "Cd 4d": 5, "Pa 6d": 1, "Ce 4f": 1, "the rest": 1}, "shares_of_the_lowest_empty_state_percent": {"Ce 4f": 90, "Pa 5f": 6, "Pa 6d": 2, "O 2p": 1}}, "structure": {"cell": {"a": 5.402, "c": 10.735}, "sites": [["Ce", "2a", 0, 0, 0], ["Cd", "2c", 0, 0.5, 0.25], ["Pa", "2b", 0, 0, 0.5], ["Pa", "2d", 0, 0.5, 0.75], ["O", "16j", 0.2364, 0.2547, 0.6228]], "relaxed_in": "r²SCAN", "starting_structure": "a calculated one from the Alexandria database"}, "ground_state": {"method": "r²SCAN", "program": "our DFT code", "energy_above_hull_meV_per_atom": 0, "magnetic_order": "none"}, "run_times": {"this_property": ["Our DFT code, r²SCAN single point with density of states (12 atoms, 5×5×5 k-mesh, 12×12×12 k-mesh for the density of states): 15 s on 16 vCPUs (AMD EPYC)."]}}